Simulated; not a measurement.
{"formula": "Y2InNpO8", "space_group": "Cmmm", "property": "refractive index and optical absorption", "method": {"name": "r²SCAN with spin–orbit coupling, by independent particles, with the shift that would give HSE06's gap without the coupling, and without excitons, local fields or phonons", "program": "dft", "known_error": "In our tests it missed 15 measured gaps of compounds of Tl, Pb or Bi by 0.4 eV on average, mostly too low, and eight refractive indices were 4% too high."}, "notes": ["Each transition is smeared by 0.1 eV, which limits how well an onset is placed.", "The remaining notes are on the crystal's structure and ground state.", "Where empty 5f levels set the gap, that in r²SCAN can be far narrower than a hybrid functional's, and we haven't tested it against measurement.", "With spin–orbit coupling a gap in r²SCAN is usually too narrow, so it needn't be nearer the real one than the gap without."], "caution": "Some of these results are doubtful; see the notes after them.", "structure": {"cell": {"a": 6.875, "b": 7.202, "c": 6.939}, "sites": [["Y", "4k", 0, 0, 0.2411], ["In", "2b", 0.5, 0, 0], ["Np", "2c", 0.5, 0, 0.5], ["O", "4g", 0.2053, 0, 0], ["O", "4h", 0.2101, 0, 0.5], ["O", "8n", 0, 0.3162, 0.2778]], "relaxed_in": "r²SCAN", "starting_structure": "a calculated one from the Alexandria database"}, "values": {"refractive_index_at_long_wavelengths": 2.09, "electronic_permittivity": 4.36, "refractive_index_at_589_nm": 2.18, "refractive_index_at_589_nm_by_polarisation": {"along a": 2.19, "along b": 2.09, "along c": 2.26}, "birefringence_at_long_wavelengths": 0.149, "birefringence_at_589_nm": 0.166, "abbe_number": null, "onset_of_direct_absorption_at_1_per_μm_eV": 2.68, "onset_above_band_gap_eV": 0.14, "onset_of_direct_absorption_at_10_per_μm_eV": 3.96, "direct_absorption_at_589_nm_per_μm": 0, "efficiency_of_an_ideal_solar_cell_0.5_μm_thick_by_direct_absorption_percent": 8.9}, "ground_state": {"method": "r²SCAN", "program": "dft", "energy_above_hull_meV_per_atom": 93, "magnetic_order": "none"}, "notes_on_the_results": {"notes": ["Every transition is moved up by 1.63 eV, which without the coupling would make the least direct gap 2.87 eV, as in HSE06. The coupling narrows r²SCAN's least direct gap by 0.30 eV, to 0.94 eV, which the shift makes 2.57 eV. It narrows r²SCAN's band gap by 0.26 eV, and the same change turns the 2.80 eV in HSE06 into 2.54 eV.", "Some polarisation reaches 1 per μm at 2.64 eV, and at 2.73 eV all of them do, a spread of 0.09 eV. By axis, it is first reached at 2.64 eV along a, 2.73 eV along b and 2.68 eV along c.", "Up to 10 eV, the mean ε₂, smoothed by 0.1 eV, has 5 peaks, of which the lowest in energy and the most prominent are 0.70 at 3.1 eV, 3.8 at 4.6 eV, 5.5 at 7.6 eV and 5.4 at 8.9 eV.", "The mean index rises by 0.1102 from 656 to 486 nm, for an Abbe number of 10.7, which doesn't count, since the crystal absorbs at or near those wavelengths.", "Sunlight (AM1.5G) offers 5.8 mA/cm² above the band gap of 2.54 eV, of which a film 500 nm thick on a mirror, with no reflection at its front, absorbs 4.4. With only the radiative loss of a perfect absorber with that gap, a film's efficiency would be 8.9%. That is as uncertain as the absorption near the edge.", "Without the coupling, by the same functional and shift, absorption would reach 1 per μm at 2.96 eV, which is 0.16 eV above its band gap of 2.80 eV; the spread between polarisations would be 0.35 eV; the index at 589 nm would be 2.18; the Abbe number would be 15.6; a film's efficiency would be 4.5%.", "With an empty 5f shell, the real absorption can begin far under HSE06's gap. UO₃'s begins about 1 eV under it (Wei et al., Chem. Sci. 16, 6744, 2025), and uranyl salts absorb from 2.5 eV (Skrodzki et al., Sci. Rep. 8, 11629, 2018), though our HSE06 gives UO₂F₂ a gap of 5.0 eV. The shift exceeds the unshifted direct gap with the coupling, so the strength of the absorption near the edge is uncertain. r²SCAN misplaces the f levels of Np, so the transitions from or to them are unreliable."]}, "run_times": {"this_property": ["r²SCAN single point (12 atoms, 72 k-points): 12 s on 4 vCPUs (Intel Xeon).", "HSE06 single point with band energies (12 atoms, 108 k-points, bands at 3 k-points): 2.2 min on 16 vCPUs (Intel Xeon).", "r²SCAN+SOC single point with band energies (12 atoms, 72 k-points, with a search for the band edges over many further k-points): 1.9 min on 16 vCPUs (Intel Xeon).", "r²SCAN+SOC single point with independent-particle optics (12 atoms, 245 k-points, 6,615-point k-mesh for the optics, 118 empty bands): 51 min on 32 vCPUs (Intel Xeon).", "r²SCAN single point with independent-particle optics (12 atoms, 245 k-points, 6,615-point k-mesh for the optics, 59 empty bands): 5.2 min on 16 vCPUs (Intel Xeon).", "r²SCAN single point with independent-particle optics (12 atoms, 96 k-points, 59 empty bands, k·p interpolation between the k-points): 1.9 min on 4 vCPUs (AMD EPYC).", "Together these used 30 vCPU-hours."]}}